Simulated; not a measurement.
{"formula": "MnCoRhGe", "space_group": "F-43m", "property": "shifts of the vibrations at Γ with pressure", "method": {"name": "harmonic modes at Γ, from force constants by displacements in r²SCAN, in cells with 2% less and more volume, with the shape and atoms relaxed, in the same magnetic order", "program": "The DFT code, with our own scripts for the modes and their slopes", "known_error": "In our only test on a metal, Sb, the slope was nearly twice the measured one, while in 14 insulators without moments, half of 62 measured slopes, all under 10 cm⁻¹ per GPa, were met within 0.4."}, "notes": ["A Grüneisen parameter is −d ln ν/d ln V, and a slope is that times the frequency over the bulk modulus, both at zero pressure and 0 K.", "In our tests on 20 non-magnetic metals in r²SCAN, 1.5 times the k-points along each axis changed the highest line's Grüneisen parameter by 3% or less in 18, and by 10 and 14% in the other two.", "In our tests, two codes' Grüneisen parameters differed by up to 0.15 for lines above 170 cm⁻¹, and mostly by up to 0.4 for those from 90 to 150, and none under 90 was compared.", "The k-points can move a metal's low modes far: in our tests a denser mesh raised one by half in one metal, and made a large imaginary one real in another.", "The remaining notes are on the crystal's structure and ground state.", "r²SCAN puts the magnetic metals Cr, Fe and Co too low in energy beside many of their compounds, so one that has been made can seem unstable, most of all where that element is among its competing phases.", "r²SCAN can give a metal moments that are too large, or that the real one lacks, and can choose the wrong order."], "caution": "Some of these results are doubtful; see the notes after them.", "values": {"highest_mode_slope_cm-1_per_GPa": 2.5, "highest_mode_gruneisen_parameter": 1.88, "least_gruneisen_parameter_of_modes_from_50_cm-1": 1.88, "modes": [{"frequency_cm-1": 201, "symmetry": "T2", "allowed_in": "Raman and infrared", "gruneisen_parameter": 2.26, "slope_cm-1_per_GPa": 2.3, "kinetic_energy_and_motion": "Ge 73%; stretches Rh–Ge"}, {"frequency_cm-1": 208, "symmetry": "T2", "allowed_in": "Raman and infrared", "gruneisen_parameter": 2.31, "slope_cm-1_per_GPa": 2.5, "kinetic_energy_and_motion": "Co 62%, Rh 36%; stretches Co–Ge"}, {"frequency_cm-1": 260, "symmetry": "T2", "allowed_in": "Raman and infrared", "gruneisen_parameter": 1.88, "slope_cm-1_per_GPa": 2.5, "kinetic_energy_and_motion": "Mn 70%, Co 16%"}], "bulk_modulus_GPa": 197}, "structure": {"cell": {"a": 5.894}, "sites": [["Mn", "4a", 0, 0, 0], ["Co", "4c", 0.25, 0.25, 0.25], ["Rh", "4d", 0.75, 0.75, 0.75], ["Ge", "4b", 0.5, 0.5, 0.5]], "relaxed_in": "r²SCAN", "starting_structure": "a calculated one from the Materials Cloud three-dimensional crystals database, as copied in the data set Massive Atomic Diversity"}, "ground_state": {"method": "r²SCAN", "program": "dft", "energy_above_hull_meV_per_atom": 24, "magnetic_order": "ferromagnetic"}, "notes_on_the_results": {"notes": ["If it's really a metal, free electrons largely hide the infrared lines.", "A separate calculation of its harmonic spectrum, by frozen waves, found no imaginary mode at its own wavevectors.", "The remaining notes are on the crystal's structure and ground state.", "The crystal lies 24 meV per atom above another structure of this formula, one from our own calculations in space group P4/nmm."]}, "run_times": {"this_property": ["r²SCAN relaxation in a fixed cell, 3 runs (4 atoms, 16×16×16 k-mesh, spin-polarised, 1 step): 7 to 10 s each on 16 vCPUs, summing to 24 s.", "r²SCAN finite-difference Γ-point phonons with their ground state, 3 runs (4 atoms, 16×16×16 k-mesh, spin-polarised): 2.8 to 3.7 min each on 16 vCPUs (AMD EPYC), summing to 9.3 min.", "Together these used 2.6 vCPU-hours."]}}